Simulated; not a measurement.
{"formula": "Cu2HgSiTe4", "space_group": "I-42m", "property": "Pockels effect", "method": {"name": "r²SCAN perturbation theory for χ⁽²⁾, the Raman tensors and the Born charges, and r²SCAN+rVV10 finite displacements for the vibrations at Γ, in a clamped cell at 0 K and at low optical frequency", "program": "The DFT code, with our own scripts for combining those by Veithen, Gonze and Ghosez's formula", "known_error": "The error of these figures isn't known, since our tests against measurement counted no such run."}, "notes": ["If spin–orbit coupling, which this response leaves out, makes the real gap narrower than r²SCAN's is without it, the electrons' response is probably larger, and if it closes or inverts the gap these values don't hold.", "The remaining notes are on the crystal's structure and ground state.", "The ground state's two gaps alone don't show whether spin–orbit coupling has inverted the bands.", "r²SCAN+rVV10 puts Cu's and Ag's filled d levels too high, so such a compound's gap is typically 0.6 to 1.1 eV too narrow, and can close.", "With spin–orbit coupling a gap in r²SCAN+rVV10 is usually too narrow, unless the bands are inverted, so it needn't be nearer the real one than the gap without."], "caution": "Some of these results are doubtful; see the notes after them.", "structure": {"cell": {"a": 6.117, "c": 11.78}, "sites": [["Cu", "4d", 0, 0.5, 0.25], ["Hg", "2a", 0, 0, 0], ["Si", "2b", 0, 0, 0.5], ["Te", "8i", 0.2295, 0.2295, 0.3646]], "relaxed_in": "r²SCAN+rVV10", "starting_structure": "a calculated one from the Materials Project"}, "values": {"largest_r_pm_per_V": null, "largest_n3r_pm_per_V": null, "largest_n3r_over_the_permittivity_along_the_field_pm_per_V": null}, "ground_state": {"method": "r²SCAN+rVV10", "program": "dft", "energy_above_hull_meV_per_atom": 0, "magnetic_order": "none"}, "notes_on_the_results": {"notes": ["This run failed a check, so its figures are only in these notes, as calculated, and aren't given as values. In r²SCAN+rVV10 the gap is only 0.30 eV, which is too small for us to rely on a response of third order. In r²SCAN+rVV10 the least direct gap is only 0.34 eV, which is too small for us to rely on a response of third order. The program's own bound on the numerical error of its third-order response, in r²SCAN, stayed over a quarter of the largest entry on the meshes that were tried. The response to a field didn't converge with the k-points. The DFT code puts the error of ε∞ at 4.4.", "The electrons' response keeps r²SCAN's own gap, which is about 0.3 eV on its k-mesh, though a mesh can miss the band edges. The cell is clamped, as above its acoustic resonances, so the part that a piezoelectric strain adds is left out.", "r in pm/V, with its electrons' and its ions' parts in brackets, and x, y and z along a, b and c: r₄₁ = +10.4 (+9.56, +0.82), r₆₃ = +9.51 (+8.84, +0.67), and symmetry gives the rest.", "The largest coefficient for any polarisation of the light and direction of the field is 11.7 pm/V, for light polarised at θ = 53° from z and φ = 45° from x, and a field at θ = 59° from z and φ = 45° from x. The clamped permittivity along that field is 17.0.", "Of that coefficient, taken as positive, the electrons give +10.8 pm/V and the ions +0.90. The ions' largest parts come from the vibrations at 35 cm⁻¹ (+0.92 pm/V, with its kinetic energy 44% on Hg, 38% on Te and 18% on Cu), 81 cm⁻¹ (−0.49 pm/V, with 66% on Te and 24% on Cu) and 52 cm⁻¹ (+0.40 pm/V, with 60% on Hg and 30% on Te).", "The electrons' refractive index n at low frequency is 3.678 for light polarised across c and 3.538 along it. A field E changes the refractive index n by −n³rE/2.", "The product n³r reaches 558 pm/V, for about the same light and field as r.", "The ratio of n³r to the clamped permittivity along the field reaches 33.6 pm/V, for light polarised at θ = 61° from z and φ = 45° from x, and a field at θ = 42° from z and φ = 45° from x. There n is 3.643, the clamped permittivity is 16.3, and r is 11.3 pm/V, of which the electrons give +10.5 pm/V and the ions +0.85. The ions' largest parts come from the vibrations at 52 cm⁻¹ (+0.68 pm/V, with its kinetic energy 60% on Hg and 30% on Te) and 35 cm⁻¹ (+0.64 pm/V, with 44% on Hg, 38% on Te and 18% on Cu).", "The k-points, the basis and the real-space grids leave an error of up to about 728% of the largest entry of χ⁽²⁾ or of the Raman tensors. That is the program's own bound, whose part from the k-points was 2 to 25 times the true error in our tests. Where copper's 3d shell is filled, it lies too high in r²SCAN, which tends to make the gap far too narrow, so the electrons' response may be several times too large."]}, "run_times": {"this_property": ["r²SCAN DFPT Raman tensors and χ⁽²⁾ with their ground state, 2 runs (8 atoms): 16 min (4×4×4 k-mesh, 288-point k-mesh for the field's response in a reduced basis) and 29 min (5×5×5 k-mesh, 640-point k-mesh for the field's response in a reduced basis) on 16 vCPUs (AMD EPYC).", "r²SCAN+rVV10 finite-difference Γ-point phonons with their ground state (8 atoms, 200 k-points): 2.8 min on 16 vCPUs (AMD EPYC).", "r²SCAN DFPT permittivity and Born charges with their ground state (8 atoms, 200 k-points, 800-point k-mesh for the field's response in a reduced basis): 5.8 min on 16 vCPUs (Intel Xeon).", "r²SCAN DFPT permittivity and Born charges with their ground state (8 atoms, 800 k-points, 1,920-point k-mesh for the field's response in a reduced basis): 26 min on 32 vCPUs (AMD EPYC).", "Together these used 28 vCPU-hours."]}}